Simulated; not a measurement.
{"formula": "MnCuZn4", "space_group": "P4/mmm", "property": "electric field gradients and quadrupole couplings", "method": {"name": "r²SCAN", "program": "dft", "known_error": "In our tests on 74 crystals, none a known magnet or with a U, 83 quadrupole couplings lay typically 10% from the measured ones, but small ones can be far off, and in four salts with nearly degenerate d orbitals Fe's Mössbauer splittings were mostly 1.6 to 3 times too large."}, "notes": ["The gradients are for atoms at rest. Vzz is the tensor's principal value of largest size. A coupling is the size of eQVzz/h, for the isotope's tabulated quadrupole moment Q (Stone, IAEA, INDC(NDS)-0833, 2021). A site's number counts its element's sites in the structure's order.", "The gradients are those of the magnetic state, whose order, uneven filling of the orbitals or slight distortion can give a site a gradient or an asymmetry that the structure's symmetry forbids. Where it makes a site's atoms differ, the largest is given. An NQR line leaves out the hyperfine field of that order, which would split it.", "The remaining notes are on the crystal's structure and ground state.", "r²SCAN can give a metal moments that are too large, or that the real one lacks, and can choose the wrong order."], "caution": "Some of these results are doubtful; see the notes after them.", "structure": {"cell": {"a": 2.841, "c": 10.085}, "sites": [["Mn", "1a", 0, 0, 0], ["Cu", "1d", 0.5, 0.5, 0.5], ["Zn", "2g", 0, 0, 0.3476], ["Zn", "2h", 0.5, 0.5, 0.177]], "relaxed_in": "r²SCAN", "starting_structure": "a calculated one from the Alexandria database"}, "values": {"sites": {"Mn": {"Vzz_1e21_V_per_m2": 0.44, "asymmetry": 0.0, "isotope": "55Mn", "quadrupole_coupling_size_MHz": 3.54, "highest_NQR_line_MHz": 1.06}, "Cu": {"Vzz_1e21_V_per_m2": 1.66, "asymmetry": 0.0, "Vzz_axis": "along c", "isotope": "63Cu", "quadrupole_coupling_size_MHz": 8.81, "highest_NQR_line_MHz": 4.41}, "Zn1": {"Vzz_1e21_V_per_m2": 0.42, "asymmetry": 0.0, "isotope": "67Zn", "quadrupole_coupling_size_MHz": 1.23, "highest_NQR_line_MHz": 0.37}, "Zn2": {"Vzz_1e21_V_per_m2": -0.5, "asymmetry": 0.0, "isotope": "67Zn", "quadrupole_coupling_size_MHz": 1.49, "highest_NQR_line_MHz": 0.446}}}, "ground_state": {"method": "r²SCAN", "program": "dft", "energy_above_hull_meV_per_atom": 39, "magnetic_order": "ferromagnetic"}, "notes_on_the_results": {"notes": ["By Löwdin's projections, Cu's d orbitals hold 9.83 electrons, and dxy + dx²−y² − (dxz + dyz)/2 − dz² is 0.00, with z along the axis of Vzz. These counts move charge from anions to cations, so they compare only between sites with like neighbours, and to about 0.03 electron. A positive imbalance makes Vzz more positive, but uneven p orbitals, which aren't counted, often outweigh it.", "At Mn, Zn1 and Zn2, a coarser mesh of k-points may change the gradient by up to a quarter, or by 0.04 × 10²¹ V/m² where it is small."]}, "run_times": {"this_property": ["r²SCAN single point with electric field gradients, 2 runs (6 atoms, spin-polarised): 30 s (2,312 k-points) and 58 s (4,800 k-points) on 16 vCPUs (AMD EPYC).", "r²SCAN single point (6 atoms, 1,296 k-points, spin-polarised): 68 s on 4 vCPUs (AMD EPYC).", "Together these used 28 vCPU-minutes."]}}